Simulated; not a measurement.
{"formula": "Yb5Pt2", "space_group": "C2/c", "property": "relaxed structure and formation energy", "method": {"name": "r²SCAN", "program": "dft", "known_error": "On alloys and other crystals with few anions or none in our tests, it missed measured formation enthalpies by 0.05 eV per atom and volumes by 1.5% on average. Its competing phases and elements may have used any of our builds. Put on one zero, their energies agreed within 0.13 meV per atom in nine of ten, but about one magnetic run in fifty ended in another state."}, "notes": ["A learned potential took the relaxation's first steps, and DFT finished it. No distortion of lower symmetry was looked for, except any that an order of spins or orbitals brings, so the crystal may be unstable against one.", "The hull is built from a list of measured and predicted phases of these elements, in the same method. Most of those were relaxed by a learned potential and then loosely by DFT, which in a few left the potential's cell as it was.", "In our tests the cohesive energies of 22 transition metals missed by 0.4 eV per atom on average, and a compound carries its elements' errors in proportion.", "The states at the Fermi level are averaged over about 0.1 eV.", "A label such as Yb1 counts that element's sites, in the structure's order.", "The formation energy is relative to fcc Yb and fcc Pt.", "Our list of phases has no other structure of this formula, so none was compared.", "r²SCAN binds trivalent Yb too weakly, by about 0.6 eV for each Yb atom beyond its usual error, and divalent YbCl₂ by 0.4, in our tests against measurement. It also puts Yb's filled 4f levels too high, which narrows the gap of a compound of divalent Yb or closes it."], "structure": {"cell": {"a": 15.713, "b": 6.432, "c": 7.465, "beta": 97.54}, "sites": [["Yb", "4e", 0, 0.0829, 0.25], ["Yb", "8f", 0.0898, 0.3852, 0.9211], ["Yb", "8f", 0.2189, 0.08, 0.3185], ["Pt", "8f", 0.1096, 0.2081, 0.5813]], "relaxed_in": "r²SCAN", "before_relaxation": {"source": "a calculated one from the Materials Project", "space_group": "C2/c", "cell": {"a": 16.039, "b": 6.487, "c": 7.58, "beta": 97.66}, "sites": [["Yb", "4e", 0, 0.0767, 0.25], ["Yb", "8f", 0.0894, 0.3862, 0.9198], ["Yb", "8f", 0.2171, 0.0824, 0.3212], ["Pt", "8f", 0.1103, 0.209, 0.5824]]}}, "values": {"formation_energy_eV_per_atom": -0.886, "energy_above_hull_meV_per_atom": 0, "cohesive_energy_eV_per_atom": 3.96, "band_gap_eV": 0.0, "states_at_fermi_level_per_eV_per_atom": 0.87, "unenhanced_sommerfeld_coefficient_mJ_per_K2_per_mol_of_atoms": 2.04, "density_g_per_cm3": 11.15, "volume_Å3_per_atom": 26.71, "magnetic_order": "none", "formation_energy_with_spin_orbit_eV_per_atom": -0.891, "band_gap_with_spin_orbit_eV": 0.0, "states_at_fermi_level_with_spin_orbit_per_eV_per_atom": null, "dimensions_of_bonding": 3, "is_polar": false, "nearest_neighbours_Å": {"Yb–Pt": 2.83}, "neighbours": {"Yb1": "4 Pt (2 at 2.93 and 2 at 2.94 Å) and 6 Yb (2 at 3.41, 2 at 3.50 and 2 at 3.57 Å)", "Yb2": "3 Pt (1 at 2.83, 1 at 2.88 and 1 at 3.33 Å, the nearest two 136° apart) and 9 Yb at 3.50 to 3.90 Å", "Yb3": "3 Pt (1 at 2.89, 1 at 2.95 and 1 at 3.02 Å) and 7 Yb at 3.41 to 3.75 Å", "Pt": "8 Yb at 2.83 to 3.33 Å"}, "lowest_mixture_of_other_formulas": [{"formula": "Yb7Pt3", "space_group": "Pnma", "share_of_atoms": 0.714, "formation_energy_eV_per_atom": -0.92, "structure_is_by_analogy": true}, {"formula": "Yb3Pt", "space_group": "Pnma", "share_of_atoms": 0.286, "formation_energy_eV_per_atom": -0.78, "structure_is_by_analogy": true}], "energy_above_that_mixture_meV_per_atom": -6}, "notes_on_the_results": {"notes": ["The values with spin–orbit coupling rest on a further run, with no atom moved. All the others leave it out. The states vary steeply with energy near the Fermi level, so their average can be far from the density at that level itself.", "The relaxed crystal is itself among the listed phases, one from the Materials Project, and the Materials Project or the COD lists a sample in its space group.", "No lower state came from starting with parallel or opposed spins."]}, "run_times": {"relaxation_and_ground_state": ["r²SCAN single point, 2 runs (14 atoms): 30 s (100 k-points, light settings) and 52 s (30 k-points, spin-polarised) on 4 vCPUs (AMD EPYC).", "r²SCAN single point, 11 runs (14 atoms): from 17 s to 40 s (both of those: 100 k-points, spin-polarised, light settings) on 16 vCPUs, summing to 4.5 min.", "r²SCAN relaxation (14 atoms, 100 k-points, 6 steps): 31 s on 16 vCPUs (AMD EPYC).", "r²SCAN single point with band energies (14 atoms, 120 k-points, bands at 183 k-points): 39 s on 16 vCPUs (AMD EPYC).", "r²SCAN single point with density of states (14 atoms, 50 k-points, 400-point k-mesh for the density of states): 14 s on 16 vCPUs (AMD EPYC).", "r²SCAN+SOC single point with density of states (14 atoms, 50 k-points, 400-point k-mesh for the density of states): 82 s on 16 vCPUs (AMD EPYC).", "Together these used 2.0 vCPU-hours."]}}